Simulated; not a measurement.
{"formula": "CsCdI3", "space_group": "C2/m", "property": "electric field gradients and quadrupole couplings", "method": {"name": "r²SCAN+rVV10", "program": "dft", "known_error": "In our tests on 74 crystals, 83 quadrupole couplings of various elements lay typically 10% from the measured ones, and within 25% four times in five, though small ones can be far off."}, "notes": ["The gradients are for atoms at rest. Vzz is the tensor's principal value of largest size. A coupling is the size of eQVzz/h, for the isotope's tabulated quadrupole moment Q (Stone, IAEA, INDC(NDS)-0833, 2021). A site's number counts its element's sites in the structure's order.", "Spin–orbit coupling is left out, which can move the gradients at and beside I. In our tests it moved some heavy elements' by next to nothing, and Bi's in Bi₂Se₃ by over half.", "The remaining notes are on the crystal's structure and ground state.", "The gap of a halide in r²SCAN+rVV10 is typically 25 to 35% too narrow, by our tests.", "With spin–orbit coupling a gap in r²SCAN+rVV10 is usually too narrow, so it needn't be nearer the real one than the gap without."], "caution": "Some of these results are doubtful; see the notes after them.", "values": {"sites": {"Cs": {"Vzz_1e21_V_per_m2": 4.27, "asymmetry": 0.55, "isotope": "133Cs", "quadrupole_coupling_size_MHz": 0.354, "highest_NQR_line_MHz": 0.074}, "Cd": {"Vzz_1e21_V_per_m2": -5.96, "asymmetry": 0.96}, "I1": {"Vzz_1e21_V_per_m2": -31.7, "asymmetry": 0.06, "Vzz_axis": "at 90° to its shortest bond (to Cd)", "isotope": "127I", "quadrupole_coupling_size_MHz": 528, "highest_NQR_line_MHz": 158}, "I2": {"Vzz_1e21_V_per_m2": 38.4, "asymmetry": 0.15, "Vzz_axis": "towards a neighbouring Cd", "isotope": "127I", "quadrupole_coupling_size_MHz": 639, "highest_NQR_line_MHz": 191}}}, "structure": {"cell": {"a": 13.502, "b": 11.326, "c": 5.937, "beta": 89.73}, "sites": [["Cs", "4i", 0.1913, 0, 0.7621], ["Cd", "4g", 0, 0.3318, 0], ["I", "4i", 0.3881, 0, 0.2544], ["I", "8j", 0.1302, 0.2074, 0.2627]], "relaxed_in": "r²SCAN+rVV10", "starting_structure": "a calculated one from the Alexandria database"}, "ground_state": {"method": "r²SCAN+rVV10", "program": "dft", "energy_above_hull_meV_per_atom": 16, "magnetic_order": "none"}, "notes_on_the_results": {"notes": ["By Löwdin's projections, I1's p orbital along the axis of Vzz holds 1.92 electrons, and the two across it 1.79 each on average; I2's p orbital along the axis of Vzz holds 1.71 electrons, and the two across it 1.89 each on average. These counts move charge from anions to cations, so they compare only between sites with like neighbours, and to about 0.03 electron. In our tests an imbalance of under 0.2 electron followed the gradient poorly.", "Where the asymmetry is near 1, Vzz's sign and axis say little.", "The remaining notes are on the crystal's structure and ground state.", "Another structure of this formula, one built by analogy in space group P6_3/mmc, lies 13 meV per atom below the crystal."]}, "run_times": {"this_property": ["r²SCAN+rVV10 single point with electric field gradients (10 atoms, 96 k-points): 30 s on 16 vCPUs (Intel Xeon).", "r²SCAN+rVV10 single point (10 atoms, 96 k-points): 8 s on 16 vCPUs (AMD EPYC).", "Together these used 10 vCPU-minutes."]}}